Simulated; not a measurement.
{"formula": "La5In2Ga", "space_group": "Pbam", "property": "optical response and colour of a metal", "method": {"name": "r²SCAN", "program": "dft", "known_error": "In our tests on 21 metals, its reflectance near 633 nm missed the measured one by 4 percentage points in the median, but by 19 to 28 in copper, TiN and AuAl₂, and in an earlier test by 38 in VN."}, "notes": ["The spectrum is that of independent particles, without local fields or spin–orbit coupling. The free electrons' damping isn't calculated, but taken as 0.1 eV. The transitions between bands are smeared by 0.1 eV, and their lifetimes, which would smooth peaks and dips, are left out.", "A reflectance is a flat surface's at normal incidence, and the colour is that of its mirror reflection in daylight. They and ε are means over polarisations. The film is free-standing and has that mean ε, and the sunlight is AM1.5G. The sphere is far smaller than the wavelength, and a value for a range is a mean over photon energy.", "r²SCAN misplaces the f levels of La, so the transitions from or to them are unreliable.", "The lowest plasmon is taken as the first energy at which ε₁ rises through zero with an ε₂ under 2, or under 5 if that zero is sharp. The strongest peak of energy loss can lie far higher. Over 8 eV ε₁ often grazes zero, so the plasmon can be many eV wide, and another zero could have counted. Its energy hasn't been tested against measurement."], "structure": {"cell": {"a": 6.987, "b": 13.547, "c": 5.384}, "sites": [["La", "2a", 0, 0, 0], ["La", "4g", 0.1443, 0.2816, 0], ["La", "4h", 0.1415, 0.5891, 0.5], ["In", "4h", 0.1069, 0.8468, 0.5], ["Ga", "2c", 0, 0.5, 0]], "relaxed_in": "r²SCAN", "starting_structure": "a calculated one from the Alexandria database"}, "values": {"unscreened_plasma_energy_of_free_electrons_eV": 1.9, "least_unscreened_plasma_energy_over_polarisations_eV": 1.5, "polarisation_of_plasmon_and_onset": "along c", "lowest_plasmon_eV": 11.58, "interband_onset_eV": null, "reflectance_percent": {"450 nm": 57, "550 nm": 60, "633 nm": 60, "650 nm": 59}, "permittivity_at_633_nm": {"ε1": -4.2, "ε2": 23}, "interband_ε2": {"0.5 eV": 66, "0.75 eV": 45, "1 eV": 41, "1.25 eV": 37, "1.5 eV": 28, "2 eV": 23, "3 eV": 10, "5 eV": 5.3}, "plasmonic_quality_−ε1/ε2_at_633_nm": 0.18, "colour_CIELAB": {"L*": 82, "a*": -1, "b*": 3, "C*": 3}, "sunlight_absorbed_by_an_opaque_piece_percent": 40, "daylight_through_a_10_nm_film_percent": 22, "width_of_hyperbolic_range_eV": 0.0, "absorption_of_a_small_sphere_in_water_um2_per_um3": {"400 to 700 nm": 18, "700 to 1350 nm": 4.5}, "mean_interband_ε2_from_800_to_2500_nm": 42}, "ground_state": {"method": "r²SCAN", "program": "dft", "energy_above_hull_meV_per_atom": 13, "magnetic_order": "none"}, "notes_on_the_results": {"notes": ["The free electrons' plasma energy is 1.90 eV (1.8 along a, 1.5 along b and 2.3 along c). The plasmon is given for light polarised along c, where the crystal conducts best. That polarisation's ε₁ first rises through zero at 0.45 eV, but with an ε₂ of 73 that is too damped to count as a plasmon. The lowest zero that is sharp, or has little loss, is the plasmon at 11.58 eV.", "For light polarised along c, the ε₂ of the transitions between bands is already over 1 at 0.3 eV, the lowest energy that is looked at, so no onset is given. A clear window, in which it stays under 1 just above the plasmon, is looked for only where the plasmon lies under 5 eV.", "The absorption of a small sphere of it in water has no strong, clear peak between 0.5 and 5 eV, but rises to 90 μm² per μm³ by 5 eV. The sphere's plasmon needs ε₁ near −3.5 and a small ε₂.", "From 1.05 eV to 1.36 eV, ε₁ is negative for one polarisation and positive for another, and that is the widest of several such stretches. But to count as hyperbolic it has to be larger in size than ε₂ in both, and no such range is 0.05 eV wide. Within that stretch it comes nearest at 1.24 eV, where ε is −0.04 + 35i along a, 5.6 + 40i along b and −5.3 + 37i along c."]}, "run_times": {"this_property": ["r²SCAN single point with independent-particle optics (16 atoms, 120 k-points, 352 bands, k·p interpolation between the k-points): 2.1 min on 16 vCPUs (AMD EPYC)."]}}